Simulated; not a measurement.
{"formula": "Nb3In", "space_group": "P4/mmm", "property": "optical response and colour of a metal", "method": {"name": "r²SCAN", "program": "dft", "known_error": "In our tests on 21 metals, its reflectance near 633 nm missed the measured one by 4 percentage points in the median, but by 19 to 28 in copper, TiN and AuAl₂, and in an earlier test by 38 in VN."}, "notes": ["The spectrum is that of independent particles, without local fields or spin–orbit coupling. The free electrons' damping isn't calculated, but taken as 0.1 eV. The transitions between bands are smeared by 0.1 eV, and their lifetimes, which would smooth peaks and dips, are left out.", "A reflectance is a flat surface's at normal incidence, and the colour is that of its mirror reflection in daylight. They and ε are means over polarisations. The film is free-standing and has that mean ε, and the sunlight is AM1.5G. The sphere is far smaller than the wavelength, and a value for a range is a mean over photon energy.", "The lowest plasmon is taken as the first energy at which ε₁ rises through zero with an ε₂ under 2, or under 5 if that zero is sharp. The strongest peak of energy loss can lie far higher. Over 8 eV ε₁ often grazes zero, so the plasmon can be many eV wide, and another zero could have counted. Its energy hasn't been tested against measurement."], "structure": {"cell": {"a": 3.435, "c": 6.39}, "sites": [["Nb", "1a", 0, 0, 0], ["Nb", "2h", 0.5, 0.5, 0.229], ["In", "1b", 0, 0, 0.5]], "relaxed_in": "r²SCAN", "starting_structure": "a calculated one from the Alexandria database"}, "values": {"unscreened_plasma_energy_of_free_electrons_eV": 3.84, "least_unscreened_plasma_energy_over_polarisations_eV": 3.06, "polarisation_of_plasmon_and_onset": "across c", "lowest_plasmon_eV": 18.98, "interband_onset_eV": null, "reflectance_percent": {"450 nm": 52, "550 nm": 61, "633 nm": 58, "650 nm": 58}, "permittivity_at_633_nm": {"ε1": 5.8, "ε2": 30}, "interband_ε2": {"0.5 eV": 47, "0.75 eV": 37, "1 eV": 38, "1.25 eV": 40, "1.5 eV": 35, "2 eV": 31, "3 eV": 21, "5 eV": 12}, "colour_CIELAB": {"L*": 82, "a*": -3, "b*": 6, "C*": 7}, "sunlight_absorbed_by_an_opaque_piece_percent": 41, "daylight_through_a_10_nm_film_percent": 15, "width_of_hyperbolic_range_eV": 0.0, "absorption_of_a_small_sphere_in_water_um2_per_um3": {"400 to 700 nm": 11, "700 to 1350 nm": 3.5}, "mean_interband_ε2_from_800_to_2500_nm": 39}, "ground_state": {"method": "r²SCAN", "program": "dft", "energy_above_hull_meV_per_atom": 0, "magnetic_order": "none"}, "notes_on_the_results": {"notes": ["The free electrons' plasma energy is 3.84 eV (4.2 across c and 3.1 along c). The plasmon is given for light polarised across c, where the crystal conducts best. That polarisation's ε₁ first rises through zero at 0.71 eV, but with an ε₂ of 44 that is too damped to count as a plasmon. The lowest zero that is sharp, or has little loss, is the plasmon at 18.98 eV.", "For light polarised across c, the ε₂ of the transitions between bands is already over 1 at 0.3 eV, the lowest energy that is looked at, so no onset is given. A clear window, in which it stays under 1 just above the plasmon, is looked for only where the plasmon lies under 5 eV.", "At 633 nm, depending on the polarisation, it reflects 56% across c and 60% along c, a contrast of 4 points.", "The absorption of a small sphere of it in water has no strong, clear peak between 0.5 and 5 eV, but rises to 44 μm² per μm³ by 5 eV. The sphere's plasmon needs ε₁ near −3.5 and a small ε₂.", "From 2.97 eV to 4.36 eV, ε₁ is negative for one polarisation and positive for another, and that is the widest of several such stretches. But to count as hyperbolic it has to be larger in size than ε₂ in both, and no such range is 0.05 eV wide. Within that stretch it comes nearest at 3.77 eV, where ε is −3.1 + 18i across c and 3.4 + 19i along c."]}, "run_times": {"this_property": ["r²SCAN single point with independent-particle optics (4 atoms, 810 k-points, 405-point k-mesh for the optics, 65 bands, k·p interpolation between the k-points): 19 s on 4 vCPUs (AMD EPYC)."]}}